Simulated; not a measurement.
{"formula": "Ag2Co3(P2O7)2", "space_group": "P-1", "property": "relaxed structure and formation energy", "method": {"name": "r²SCAN+U (U = 2.3 eV on Co)", "program": "dft", "known_error": "On oxides and halides with a U in our tests, it missed measured formation enthalpies by 0.03 eV per atom and volumes by 1% on average. Its competing phases and elements may have used one too. Put on one zero, their energies agreed within 0.13 meV per atom in nine of ten, but about one magnetic run in fifty ended in another state."}, "notes": ["A learned potential took the relaxation's first steps, and DFT finished it. No distortion of lower symmetry was looked for, except any that an order of spins or orbitals brings, so the crystal may be unstable against one.", "The hull is built from a list of measured and predicted phases of these elements, in the same method. Most of those were relaxed by a learned potential and then loosely by DFT, which in a few left the potential's cell as it was.", "The energies of the metals with a U, and of O₂, F₂ and Cl₂, each have a shift that is fitted to measured formation enthalpies.", "A label such as Ag1 counts that element's sites, in the structure's order.", "The formation energy is relative to fcc Ag, Co's fitted energy, black P (measured enthalpies usually start from red P or else from white P, which lies higher) and O₂'s fitted energy.", "Our list of phases has no other structure of this formula, so none was compared.", "In our tests on oxides, the gap in r²SCAN with a U missed measured ones by 0.5 eV on average, and was about as often too wide as too narrow.", "r²SCAN+U can choose the wrong magnetic order, or give one to a crystal that really has none."], "caution": "Some of these results are doubtful; see the notes after them.", "values": {"formation_energy_eV_per_atom": -1.955, "energy_above_hull_meV_per_atom": 0, "band_gap_eV": 2.62, "gap_is_direct": false, "least_direct_gap_eV": 2.74, "density_g_per_cm3": 4.67, "volume_Å3_per_atom": 11.44, "magnetic_order": "antiferromagnetic", "kind_of_order_is_decided_in_this_method": false, "net_moment_μB_per_formula_unit": 0.0, "dimensions_of_bonding": 3, "is_polar": false, "nearest_neighbours_Å": {"P–O": 1.5, "Co–O": 2.01, "Ag–O": 2.39}, "neighbours": {"Ag1": "7 O at 2.42 to 2.92 Å and 2 Ag at 2.91 and 3.02 Å [2 more O at 3.08 to 3.17 Å]", "Ag2": "7 O at 2.39 to 2.92 Å and 1 Ag at 2.91 Å [1 more O at 3.09 Å]", "Co1 and Co3": "6 O at 2.07 to 2.27 Å", "Co2": "5 O at 2.01 to 2.10 Å", "P1, P2, P3 and P4": "4 O at 1.50 to 1.62 Å", "O1": "1 P at 1.53 Å, 2 Co at 2.09 and 2.27 Å and 1 Ag at 2.81 Å", "O2": "1 P at 1.53 Å, 1 Co at 2.09 Å (P–O–Co 136°) and 2 Ag at 2.45 and 2.57 Å", "O3, O5, O6, O10 and O13": "1 P at 1.52 to 1.53 Å and 2 Co at 2.03 to 2.14 Å", "O4": "1 P at 1.50 Å and 1 Co at 2.01 Å (P–O–Co 143°)", "O7": "1 P at 1.52 Å, 1 Co at 2.19 Å and 3 Ag (1 at 2.42 and 2 at 2.92 Å)", "O8": "1 P at 1.53 Å, 1 Co at 2.12 Å (P–O–Co 131°) and 3 Ag (1 at 2.45, 1 at 2.65 and 1 at 2.66 Å)", "O9": "1 P at 1.52 Å and 3 Ag (1 at 2.39, 1 at 2.47 and 1 at 2.56 Å)", "O11": "1 P at 1.50 Å, 1 Co at 2.08 Å (P–O–Co 160°) and 1 Ag at 2.79 Å", "O12": "2 P at 1.60 and 1.62 Å (139° apart) and 1 Ag at 2.66 Å", "O14": "2 P at 1.60 Å (136° apart)"}, "shortest_distances_of_other_pairs_Å": {"Ag–P": 3.14, "Co–Co": 3.14, "Ag–Co": 3.43}, "lowest_mixture_of_other_formulas": [{"formula": "Co2P2O7", "space_group": "P2_1/c", "share_of_atoms": 0.638, "formation_energy_eV_per_atom": -2.133, "structure_is_from": "the Materials Project"}, {"formula": "Ag3PO4", "space_group": "C2/c", "share_of_atoms": 0.232, "formation_energy_eV_per_atom": -1.308, "structure_is_by_analogy": true}, {"formula": "CoP2O6", "space_group": "C2/c", "share_of_atoms": 0.13, "formation_energy_eV_per_atom": -2.231, "structure_is_from": "the Materials Project"}], "energy_above_that_mixture_meV_per_atom": -1}, "measured": ["Measured at an unlisted temperature: a = 5.351 Å, b = 6.375 Å, c = 16.532 Å, α = 80.83°, β = 81.45° and γ = 72.87° (Bennazha et al., Journal of Chemical Crystallography, 2000; COD 1509781). The relaxed volume is 0.5% smaller. In the measured cell, the relaxed fractional coordinates put every atom within 0.10 Å of its measured place. One Ag atom's nearest Ag in the measured crystal lies at 3.03 Å, and in the relaxed one those two lie 2.91 Å apart. Either the calculation or the measurement may be at fault, since published coordinates are often much less sure than the cell.", "Measured: volume 11.50 Å³/atom (diffraction)."], "structure": {"cell": {"a": 5.326, "b": 6.421, "c": 16.422, "alpha": 81.02, "beta": 81.14, "gamma": 72.78}, "sites": [["Ag", "2i", 0.1067, 0.2689, 0.4767], ["Ag", "2i", 0.4052, 0.7309, 0.6315], ["Co", "2i", 0.0263, 0.6393, 0.3011], ["Co", "2i", 0.2015, 0.2824, 0.0872], ["Co", "2i", 0.2336, 0.9581, 0.841], ["P", "2i", 0.1791, 0.1031, 0.2793], ["P", "2i", 0.2932, 0.7818, 0.0418], ["P", "2i", 0.3622, 0.4261, 0.8248], ["P", "2i", 0.4217, 0.761, 0.4138], ["O", "2i", 0.0175, 0.0239, 0.727], ["O", "2i", 0.0397, 0.3073, 0.3226], ["O", "2i", 0.1192, 0.9855, 0.0809], ["O", "2i", 0.1588, 0.6029, 0.0499], ["O", "2i", 0.1742, 0.6494, 0.8438], ["O", "2i", 0.2134, 0.2849, 0.7959], ["O", "2i", 0.2816, 0.3463, 0.593], ["O", "2i", 0.2605, 0.613, 0.3977], ["O", "2i", 0.3066, 0.8678, 0.4927], ["O", "2i", 0.351, 0.1411, 0.1988], ["O", "2i", 0.3957, 0.5519, 0.2317], ["O", "2i", 0.3957, 0.9577, 0.3383], ["O", "2i", 0.4098, 0.8417, 0.9531], ["O", "2i", 0.4427, 0.3009, 0.9131]], "relaxed_in": "r²SCAN+U (U = 2.3 eV on Co)", "before_relaxation": {"source": "a measured one from the Crystallography Open Database", "space_group": "P-1", "cell": {"a": 5.351, "b": 6.375, "c": 16.532, "alpha": 80.83, "beta": 81.45, "gamma": 72.87}, "sites": [["Ag", "2i", 0.1031, 0.2614, 0.4783], ["Ag", "2i", 0.3923, 0.7431, 0.6334], ["Co", "2i", 0.0348, 0.6327, 0.3012], ["Co", "2i", 0.1937, 0.2823, 0.0869], ["Co", "2i", 0.238, 0.962, 0.8423], ["P", "2i", 0.1846, 0.0971, 0.2788], ["P", "2i", 0.2946, 0.7821, 0.0413], ["P", "2i", 0.3618, 0.429, 0.825], ["P", "2i", 0.4318, 0.7517, 0.4123], ["O", "2i", 0.0131, 0.0304, 0.7264], ["O", "2i", 0.0522, 0.3007, 0.3224], ["O", "2i", 0.1187, 0.9844, 0.08], ["O", "2i", 0.1615, 0.6026, 0.0486], ["O", "2i", 0.1768, 0.6535, 0.844], ["O", "2i", 0.2086, 0.2891, 0.7962], ["O", "2i", 0.2717, 0.3526, 0.5941], ["O", "2i", 0.2744, 0.5989, 0.3974], ["O", "2i", 0.317, 0.8605, 0.4906], ["O", "2i", 0.3505, 0.1398, 0.198], ["O", "2i", 0.398, 0.5517, 0.2313], ["O", "2i", 0.4037, 0.9515, 0.3365], ["O", "2i", 0.4108, 0.8435, 0.9531], ["O", "2i", 0.4437, 0.3008, 0.9123]]}}, "notes_on_the_results": {"notes": ["Through its 7 O, Ag1 shares faces with 2 Ag and 1 Co, edges with 1 Ag, 1 Co and 1 P, and corners with 4 Ag and 5 P. Through its 7 O, Ag2 shares a face with 1 Ag, edges with 2 Co and 2 P, and corners with 4 Ag, 2 Co and 4 P. Through its 6 O, Co1 shares a face with 1 Ag, edges with 3 Ag and 1 Co, and corners with 1 Ag and 6 P. Through its 5 O, Co2 shares edges with 2 Co, and corners with 5 P. Through its 6 O, Co3 shares edges with 3 Co, and corners with 1 Ag and 6 P. Through its 4 O, each P shares edges with 0 to 2 Ag, and corners with 0 to 6 Ag, 2 to 5 Co and 1 P (P–O–P 136 to 139°).", "The Ag₃PO₄ in the mixture lies 12 meV per atom below a measured form, which is in space group P-43n (COD 1007043).", "The relaxed crystal is itself among the listed phases, one from the Materials Project, and the Materials Project or the COD lists a sample in its space group.", "The magnetic order is undecided, since the lowest states are too close to rank with confidence.", "Occupations of the d shells' natural orbitals, out of 1 for each spin, with U = 2.3 eV on Co: Co1, majority 1.00 × 3, 0.99 × 2 and minority 1.00, 0.99, 0.10, 0.09, 0.03; Co2, majority 1.00 × 3, 0.99 × 2 and minority 0.99 × 2, 0.12, 0.07, 0.03; Co3, majority 1.00 × 4, 0.99 and minority 1.00 × 2, 0.10, 0.08, 0.03.", "The electrons with a U may settle in several states, and this is the lowest that a search found in this cell.", "The band gap is indirect, from the zone-boundary point k = (0.5, 0, 0.5) to Γ. The least direct gap lies at Γ. Here k is in the reciprocal axes of the conventional cell."]}, "run_times": {"relaxation_and_ground_state": ["The learned potential PET-OMat, first guess at the structure, which DFT may not use (46 atoms): 23 s on 4 vCPUs (AMD EPYC).", "r²SCAN+U single point, 58 runs: from 15 s (46 atoms, 24 k-points, light settings) to 3.1 min (46 atoms, 80 k-points, spin-polarised) on 16 vCPUs (AMD EPYC), summing to 49 min.", "r²SCAN+U search for the lowest filling of the orbitals, 2 runs (46 atoms, 6 k-points, spin-polarised, light settings): 54 s to 4.6 min each on 16 vCPUs (AMD EPYC).", "r²SCAN+U relaxation (46 atoms, 24 k-points, spin-polarised, 8 steps): 74 s on 16 vCPUs (AMD EPYC).", "r²SCAN+U single point with band energies, 2 runs (46 atoms, 80 k-points, spin-polarised): 2.6 min (bands at 14 k-points) and 3.8 min (bands at 78 k-points) on 16 vCPUs (AMD EPYC).", "Together these used 17 vCPU-hours."]}}